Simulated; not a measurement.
{"formula": "AcRuIrGe2", "space_group": "I-4m2", "property": "band gap", "method": {"name": "HSE06, without phonons or spin–orbit coupling", "program": "dft", "known_error": "In our tests HSE06 closed several narrow gaps, of up to 0.3 eV, and an optical one of 0.75 eV. A zero can also be false where the real crystal has a lower symmetry."}, "values": {"band_gap_eV": 0.0, "band_gap_with_spin_orbit_eV": null}, "structure": {"cell": {"a": 4.3, "c": 10.693}, "sites": [["Ac", "2a", 0, 0, 0], ["Ru", "2c", 0, 0.5, 0.25], ["Ir", "2d", 0, 0.5, 0.75], ["Ge", "4e", 0, 0, 0.3624]], "relaxed_in": "r²SCAN", "starting_structure": "a calculated one from the Alexandria database"}, "ground_state": {"method": "r²SCAN", "program": "dft", "energy_above_hull_meV_per_atom": 0, "band_gap_eV": 0.0, "band_gap_with_spin_orbit_eV": 0.0, "magnetic_order": "none"}, "notes_on_the_results": {"notes": ["HSE06 with spin–orbit coupling wasn't run, since so plain a metal would have no gap with it either."]}, "run_times": {"this_property": ["HSE06 single point with band energies (5 atoms, 147 k-points, bands at 9 k-points): 23 s on 16 vCPUs (Intel Xeon)."]}}